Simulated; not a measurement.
{"formula": "Sc6Sb3As2Se", "space_group": "C2/m", "property": "optical response and colour of a metal", "method": {"name": "r²SCAN", "program": "dft", "known_error": "In our tests on 21 metals, its reflectance near 633 nm missed the measured one by 4 percentage points in the median, but by 19 to 28 in copper, TiN and AuAl₂, and in an earlier test by 38 in VN."}, "notes": ["The spectrum is that of independent particles, without local fields or spin–orbit coupling. The free electrons' damping isn't calculated, but taken as 0.1 eV. The transitions between bands are smeared by 0.1 eV, and their lifetimes, which would smooth peaks and dips, are left out.", "A reflectance is a flat surface's at normal incidence, and the colour is that of its mirror reflection in daylight. They and ε are means over polarisations. The film is free-standing and has that mean ε, and the sunlight is AM1.5G. The sphere is far smaller than the wavelength, and a value for a range is a mean over photon energy.", "The lowest plasmon is taken as the first energy at which ε₁ rises through zero with an ε₂ under 2, or under 5 if that zero is sharp. The strongest peak of energy loss can lie far higher. Over 8 eV ε₁ often grazes zero, so the plasmon can be many eV wide, and another zero could have counted. Its energy hasn't been tested against measurement."], "values": {"unscreened_plasma_energy_of_free_electrons_eV": 3.2, "least_unscreened_plasma_energy_over_polarisations_eV": 3.02, "polarisation_of_plasmon_and_onset": "none, as they are those of the mean ε", "lowest_plasmon_eV": 16.65, "interband_onset_eV": null, "reflectance_percent": {"450 nm": 42, "550 nm": 39, "633 nm": 39, "650 nm": 40}, "permittivity_at_633_nm": {"ε1": 7.3, "ε2": 12}, "interband_ε2": {"0.5 eV": 2.3, "0.75 eV": 6.6, "1 eV": 10, "1.25 eV": 11, "1.5 eV": 12, "2 eV": 12, "3 eV": 14, "5 eV": 7.7}, "colour_CIELAB": {"L*": 69, "a*": 1, "b*": -4, "C*": 4}, "sunlight_absorbed_by_an_opaque_piece_percent": 59, "daylight_through_a_10_nm_film_percent": 35, "width_of_hyperbolic_range_eV": 0.0, "absorption_of_a_small_sphere_in_water_um2_per_um3": {"400 to 700 nm": 12, "700 to 1350 nm": 5.6}, "mean_interband_ε2_from_800_to_2500_nm": 9.0}, "structure": {"cell": {"a": 17.549, "b": 3.997, "c": 8.059, "beta": 103.87}, "sites": [["Sc", "4i", 0.1659, 0, 0.5971], ["Sc", "4i", 0.1718, 0, 0.0719], ["Sc", "4i", 0.4941, 0, 0.253], ["Sb", "2a", 0, 0, 0], ["Sb", "4i", 0.3353, 0, 0.6668], ["As", "4i", 0.3334, 0, 0.1676], ["Se", "2c", 0, 0, 0.5]], "relaxed_in": "r²SCAN", "starting_structure": "a calculated one from the Alexandria database"}, "ground_state": {"method": "r²SCAN", "program": "dft", "energy_above_hull_meV_per_atom": 27, "magnetic_order": "none"}, "notes_on_the_results": {"notes": ["The free electrons' plasma energy is 3.20 eV (3.3 along b, 3.3 at 41° from c and 3.0 at 27° from a). The mean ε₁ first rises through zero at 0.68 eV, but with an ε₂ of 8.3 that is too damped to count as a plasmon. The lowest zero that is sharp, or has little loss, is the plasmon at 16.65 eV.", "Up to 8 eV, the mean ε₂ of the transitions between bands has local peaks of 13 at 1.7 eV and 14 at 2.9 eV. It is already over 1 at 0.3 eV, the lowest energy that is looked at, so no onset is given. A clear window, in which it stays under 1 just above the plasmon, is looked for only where the plasmon lies under 5 eV.", "At 633 nm, depending on the polarisation, the reflectance runs from 37 to 44%, a contrast of 7 points.", "Between 0.5 and 5 eV, a small sphere of it in water absorbs with its most prominent peak at 0.64 eV, where its cross-section for each volume is 8.3 μm² per μm³ and ε is −1.4 + 6.5i for the polarisation that absorbs most. By 5 eV that cross-section has risen further, to 60. The sphere's plasmon needs ε₁ near −3.5 and a small ε₂.", "From 5.44 eV to 6.18 eV, ε₁ is negative for one polarisation and positive for another, and that is the widest of several such stretches. But to count as hyperbolic it has to be larger in size than ε₂ in both, and no such range is 0.05 eV wide. Within that stretch it comes nearest at 5.56 eV, where ε is −0.42 + 6.6i along b and 0.42 + 6.8i at 49° from a."]}, "run_times": {"this_property": ["r²SCAN single point with independent-particle optics (12 atoms, 240 k-points, 120-point k-mesh for the optics, 187 bands, k·p interpolation between the k-points): 64 s on 16 vCPUs (AMD EPYC)."]}}